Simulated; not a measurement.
{"formula": "LiSbF4", "space_group": "P2_13", "property": "lattice thermal conductivity", "of": {"temperature_K": 300}, "method": {"name": "harmonic phonons by finite displacements in r²SCAN", "program": "Our DFT code for the forces and phonopy 4.13 for the interpolation, with our own scripts for the force constants and sums", "known_error": "In our tests of r²SCAN, 11 of 136 crystals with a measured structure had an imaginary mode, and in 7 crystals whose lowest mode was at 20i to 73i cm⁻¹, VASP's lay within 9 cm⁻¹ of it."}, "notes": ["Wavevectors q are in the reciprocal axes of the conventional cell.", "The values leave out spin–orbit coupling.", "The remaining notes are on the crystal's structure and ground state.", "The gap of a halide in r²SCAN is typically 25 to 35% too narrow, by our tests."], "caution": "The crystal's structure or ground state is in some doubt; see the notes after the results.", "values": {"conductivity_W_per_m_K": null}, "structure": {"cell": {"a": 6.845}, "sites": [["Li", "4a", 0.0837, 0.0837, 0.0837], ["Sb", "4a", 0.3999, 0.3999, 0.3999], ["F", "4a", 0.928, 0.928, 0.928], ["F", "12b", 0.039, 0.6252, 0.1806]], "relaxed_in": "r²SCAN", "starting_structure": "a calculated one from the Materials Project"}, "ground_state": {"method": "r²SCAN", "program": "our DFT code", "energy_above_hull_meV_per_atom": 0, "magnetic_order": "none"}, "notes_on_the_results": {"notes": ["No conductivity was calculated, since the Boltzmann equation needs every phonon to be real.", "There are imaginary modes at 2 of the 5 wavevectors that were calculated. The lowest calculated mode is 17i cm⁻¹ at q = (1/3, 1/3, 0). It has 57% of its kinetic energy on Sb and 40% on F. F moves furthest. So the crystal would probably distort at 0 K, unless zero-point motion prevents it. Heat can make such a structure stable, which harmonic phonons can't show. The interpolation between the waves goes down to 41i cm⁻¹, which may be its own error.", "The remaining notes are on the crystal's structure and ground state.", "Learned potentials relaxed some other structures of this formula and put them higher, and DFT didn't calculate them, so one may still be lower."]}, "run_times": {"this_property": ["Our DFT code, r²SCAN single point, 14 runs (24 atoms): from 15 s (32 k-points) to 24 s (36 k-points) on 4 vCPUs, summing to 4.7 min.", "Our DFT code, r²SCAN single point, 114 runs: from 11 s (48 atoms, 16 k-points) to 27 s (72 atoms, 12 k-points) on 16 vCPUs (AMD EPYC), summing to 33 min.", "Our DFT code, r²SCAN DFPT permittivity and Born charges with their ground state (24 atoms, 32 k-points, further k-points of its own for the field's response): 14 s on 16 vCPUs (AMD EPYC).", "phonopy, phonon spectrum and thermal properties from given force constants (24 atoms): 6 s on 4 vCPUs (Intel Xeon).", "phonopy, phonon density of states from given force constants (24 atoms): 2 s on 4 vCPUs (AMD EPYC).", "Together these used 9.2 vCPU-hours."]}}